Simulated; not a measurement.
{"formula": "BaZn2H6", "space_group": "C2/m", "property": "relaxed structure and formation energy", "method": {"name": "r²SCAN", "program": "dft", "known_error": "On compounds other than oxides and halides in our tests, it missed measured formation enthalpies by 0.06 eV per atom and volumes by 1.6% on average. Its competing phases and elements may have used any of our builds. Put on one zero, their energies agreed within 0.13 meV per atom in nine of ten, but about one magnetic run in fifty ended in another state."}, "notes": ["A learned potential took the relaxation's first steps, and DFT finished it. No distortion of lower symmetry was looked for, except any that an order of spins or orbitals brings, so the crystal may be unstable against one.", "The hull is built from a list of measured and predicted phases of these elements, in the same method. Most of those were relaxed by a learned potential and then loosely by DFT, which in a few left the potential's cell as it was.", "The formation energy leaves out zero-point energy, which matters with so much hydrogen.", "A label such as H1 counts that element's sites, in the structure's order.", "The formation energy is relative to bcc Ba, hcp Zn and H₂ molecules.", "Our list of phases has no other structure of this formula, so none was compared.", "The gap in r²SCAN is typically 20 to 30% too narrow, by our tests."], "structure": {"cell": {"a": 5.491, "b": 8.517, "c": 4.865, "beta": 98.6}, "sites": [["Ba", "2a", 0, 0, 0], ["Zn", "4h", 0, 0.3514, 0.5], ["H", "4i", 0.2893, 0, 0.5633], ["H", "8j", 0.1316, 0.2774, 0.7811]], "relaxed_in": "r²SCAN", "before_relaxation": {"source": "a calculated one from the Alexandria database", "space_group": "C2/m", "cell": {"a": 5.486, "b": 8.553, "c": 4.838, "beta": 98.55}, "sites": [["Ba", "2a", 0, 0, 0], ["Zn", "4h", 0, 0.3499, 0.5], ["H", "4i", 0.287, 0, 0.5651], ["H", "8j", 0.1353, 0.277, 0.7866]]}}, "values": {"formation_energy_eV_per_atom": -0.257, "energy_above_hull_meV_per_atom": 48, "cohesive_energy_eV_per_atom": 2.37, "band_gap_eV": 2.56, "gap_is_direct": false, "least_direct_gap_eV": 3.33, "density_g_per_cm3": 4.05, "volume_Å3_per_atom": 12.5, "magnetic_order": "none", "dimensions_of_bonding": 3, "is_polar": false, "nearest_neighbours_Å": {"Zn–H": 1.58, "Ba–H": 2.73}, "neighbours": {"Ba": "12 H at 2.73 to 2.95 Å", "Zn": "4 H (2 at 1.58 and 2 at 1.77 Å) and 1 Zn at 2.53 Å [ZnH₄, with angles of 89, 102, 111 and 133°]", "H1": "2 Zn at 1.77 Å (91° apart) and 2 Ba at 2.84 and 2.95 Å", "H2": "1 Zn at 1.58 Å and 2 Ba at 2.73 and 2.86 Å"}, "shortest_distances_of_other_pairs_Å": {"Ba–Zn": 3.61}, "lowest_mixture_of_other_formulas": [{"formula": "BaZnH4", "space_group": "Pnma", "share_of_atoms": 0.611, "formation_energy_eV_per_atom": -0.453, "structure_is_from": "Alexandria"}, {"formula": "H2", "share_of_atoms": 0.259}, {"formula": "BaZn13", "space_group": "Fm-3c", "share_of_atoms": 0.13, "formation_energy_eV_per_atom": -0.216, "structure_is_from": "the Materials Project"}], "energy_above_that_mixture_meV_per_atom": 48}, "notes_on_the_results": {"notes": ["Through its 12 H, Ba shares edges with 6 Ba and 4 Zn, and corners with 8 Zn. Through its 4 H, Zn shares edges with 2 Ba and 1 Zn, and corners with 4 Ba.", "No moments survive from a start with parallel spins.", "The band gap is indirect, from a point near k = (0.6, 0, 0.29) to Γ. The least direct gap lies at Γ. Here k is in the reciprocal axes of the conventional cell."]}, "run_times": {"relaxation_and_ground_state": ["The learned potential PET-MAD, first guess at the structure, which DFT may not use (9 atoms): 15 s on 4 vCPUs (AMD EPYC).", "r²SCAN single point, 2 runs (9 atoms): 11 s (360 k-points) and 13 s (96 k-points, spin-polarised) on 4 vCPUs (Intel Xeon).", "r²SCAN relaxation (9 atoms, 96 k-points, 6 steps): 10 s on 4 vCPUs (Intel Xeon).", "r²SCAN single point with band energies, 3 runs (9 atoms, 96 k-points): from 5 s (bands at 24 k-points) to 14 s (bands at 151 k-points) on 4 vCPUs (Intel Xeon), summing to 24 s.", "Together these used 4.9 vCPU-minutes."]}}